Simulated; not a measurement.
{"formula": "TiNiPdPt", "space_group": "I-4m2", "property": "optical response and colour of a metal", "method": {"name": "r²SCAN", "program": "dft", "known_error": "In our tests on 21 metals, its reflectance near 633 nm missed the measured one by 4 percentage points in the median, but by 19 to 28 in copper, TiN and AuAl₂, and in an earlier test by 38 in VN."}, "notes": ["The spectrum is that of independent particles, without local fields or spin–orbit coupling. The free electrons' damping isn't calculated, but taken as 0.1 eV. The transitions between bands are smeared by 0.1 eV, and their lifetimes, which would smooth peaks and dips, are left out.", "A reflectance is a flat surface's at normal incidence, and the colour is that of its mirror reflection in daylight. They and ε are means over polarisations. The film is free-standing and has that mean ε, and the sunlight is AM1.5G. The sphere is far smaller than the wavelength, and a value for a range is a mean over photon energy. The dip is the lowest clear local minimum from 390 to 750 nm, and its place is only rough.", "These are the figures of the magnetic order that is given, and can change much with that order. The plasma energy and colour can be far off if the moments are false.", "The lowest plasmon is taken as the first energy at which ε₁ rises through zero with an ε₂ under 2, or under 5 if that zero is sharp. The strongest peak of energy loss can lie far higher. Over 8 eV ε₁ often grazes zero, so the plasmon can be many eV wide, and another zero could have counted. Its energy hasn't been tested against measurement."], "caution": "The crystal's structure or ground state is in some doubt; see the notes after the results.", "values": {"unscreened_plasma_energy_of_free_electrons_eV": 3.81, "least_unscreened_plasma_energy_over_polarisations_eV": 3.56, "polarisation_of_plasmon_and_onset": "along c", "lowest_plasmon_eV": 22.6, "interband_onset_eV": null, "reflectance_percent": {"450 nm": 68, "550 nm": 61, "633 nm": 58, "650 nm": 57}, "permittivity_at_633_nm": {"ε1": 20, "ε2": 36}, "dip_in_reflectance": {"wavelength_nm": 400, "reflectance_percent": 63}, "interband_ε2": {"0.5 eV": 43, "0.75 eV": 29, "1 eV": 25, "1.25 eV": 22, "1.5 eV": 21, "2 eV": 36, "3 eV": 25, "5 eV": 7.5}, "colour_CIELAB": {"L*": 82, "a*": -1, "b*": -5, "C*": 5}, "sunlight_absorbed_by_an_opaque_piece_percent": 41, "daylight_through_a_10_nm_film_percent": 9, "width_of_hyperbolic_range_eV": 0.0, "absorption_of_a_small_sphere_in_water_um2_per_um3": {"400 to 700 nm": 6.6, "700 to 1350 nm": 3.4}, "mean_interband_ε2_from_800_to_2500_nm": 26}, "structure": {"cell": {"a": 3.762, "c": 7.85}, "sites": [["Ti", "2a", 0, 0, 0], ["Ni", "2c", 0, 0.5, 0.25], ["Pd", "2d", 0, 0.5, 0.75], ["Pt", "2b", 0, 0, 0.5]], "relaxed_in": "r²SCAN", "starting_structure": "a calculated one from the Alexandria database"}, "ground_state": {"method": "r²SCAN", "program": "dft", "energy_above_hull_meV_per_atom": 87, "magnetic_order": "ferromagnetic", "kind_of_order_is_decided_in_this_method": false}, "notes_on_the_results": {"notes": ["The free electrons' plasma energy is 3.81 eV (3.6 across c and 4.3 along c). The plasmon is given for light polarised along c, where the crystal conducts best. That polarisation's ε₁ first rises through zero at 0.97 eV, but with an ε₂ of 32 that is too damped to count as a plasmon. The lowest zero that is sharp, or has little loss, is the plasmon at 22.60 eV.", "Up to 8 eV, the mean ε₂ of the transitions between bands has a local peak of 45 at 2.5 eV. For light polarised along c, the ε₂ of the transitions between bands is already over 1 at 0.3 eV, the lowest energy that is looked at, so no onset is given. A clear window, in which it stays under 1 just above the plasmon, is looked for only where the plasmon lies under 5 eV.", "At 633 nm, depending on the polarisation, it reflects 61% across c and 52% along c, a contrast of 9 points.", "The absorption of a small sphere of it in water has no strong, clear peak between 0.5 and 5 eV, but rises to 69 μm² per μm³ by 5 eV. The sphere's plasmon needs ε₁ near −3.5 and a small ε₂.", "From 0.66 eV to 0.97 eV, ε₁ is negative for one polarisation and positive for another. But to count as hyperbolic it has to be larger in size than ε₂ in both, and no such range is 0.05 eV wide. Within that stretch it comes nearest at 0.78 eV, where ε is 6.9 + 28i across c and −9.7 + 38i along c.", "The remaining notes are on the crystal's structure and ground state.", "The magnetic order is undecided, since the lowest states are too close to rank with confidence. DFT often gives a metal weak moments that the real one lacks, so this one's may not be real."]}, "run_times": {"this_property": ["r²SCAN single point with independent-particle optics (4 atoms, 3,888 k-points, 972-point k-mesh for the optics, 72 bands, k·p interpolation between the k-points, spin-polarised): 3.7 min on 4 vCPUs (Intel Xeon)."]}}